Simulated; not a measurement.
{"formula": "PbMgNiO4", "space_group": "Imma", "property": "relaxed structure and formation energy", "method": {"name": "r²SCAN+U (U = 2.4 eV on Ni)", "program": "dft", "known_error": "On oxides and halides with a U in our tests, it missed measured formation enthalpies by 0.03 eV per atom and volumes by 1% on average. Its competing phases and elements may have used any of our builds. Put on one zero, their energies agreed within 0.13 meV per atom in nine of ten, but about one magnetic run in fifty ended in another state."}, "notes": ["A learned potential took the relaxation's first steps, and DFT finished it. No distortion of lower symmetry was looked for, except any that an order of spins or orbitals brings, so the crystal may be unstable against one.", "The values with spin–orbit coupling rest on a further run, with no atom moved and the spins started along c. All the others leave it out. In our tests on four compounds of Pb, formation energies lay 0.12 eV per atom below measured enthalpies on average without the coupling, and 0.03 below with it.", "The hull is built from a list of measured and predicted phases of these elements, in the same method. Most of those were relaxed by a learned potential and then loosely by DFT, which in a few left the potential's cell as it was.", "The energies of the metals with a U, and of O₂, F₂ and Cl₂, each have a shift that is fitted to measured formation enthalpies.", "A label such as O1 counts that element's sites, in the structure's order.", "The formation energy is relative to fcc Pb, hcp Mg, Ni's fitted energy and O₂'s fitted energy.", "Our list of phases has no other structure of this formula, so none was compared.", "Its gap is called direct or indirect in the zone of the magnetic cell, which is twice as large as the crystal's primitive cell and folds its bands.", "In our tests on oxides of divalent Mn or Ni, the gap in r²SCAN with a U was mostly too narrow, by up to 1.8 eV.", "r²SCAN+U can choose the wrong magnetic order, or give one to a crystal that really has none."], "structure": {"cell": {"a": 6.146, "b": 6.424, "c": 8.651}, "sites": [["Pb", "4a", 0, 0, 0], ["Mg", "4e", 0, 0.25, 0.6319], ["Ni", "4c", 0.25, 0.25, 0.25], ["O", "8h", 0, 0.0203, 0.2453], ["O", "8i", 0.244, 0.25, 0.0087]], "relaxed_in": "r²SCAN+U (U = 2.4 eV on Ni)", "before_relaxation": {"source": "a calculated one from the Alexandria database", "space_group": "Imma", "cell": {"a": 6.219, "b": 6.489, "c": 8.746}, "sites": [["Pb", "4a", 0, 0, 0], ["Mg", "4e", 0, 0.25, 0.6326], ["Ni", "4c", 0.25, 0.25, 0.25], ["O", "8h", 0, 0.0206, 0.2458], ["O", "8i", 0.2449, 0.25, 0.0087]]}}, "values": {"formation_energy_eV_per_atom": -1.658, "energy_above_hull_meV_per_atom": 40, "band_gap_eV": 1.0, "gap_is_direct": true, "least_direct_gap_eV": 1.0, "density_g_per_cm3": 6.89, "volume_Å3_per_atom": 12.2, "magnetic_order": "antiferromagnetic", "kind_of_order_is_decided_in_this_method": true, "net_moment_μB_per_formula_unit": 0.0, "formation_energy_with_spin_orbit_eV_per_atom": -1.624, "band_gap_with_spin_orbit_eV": 1.02, "dimensions_of_bonding": 3, "is_polar": false, "nearest_neighbours_Å": {"Mg–O": 1.99, "Ni–O": 2.09, "Pb–O": 2.13}, "neighbours": {"Pb": "6 O (2 at 2.13 and 4 at 2.20 Å) [PbO₆ octahedron, angles 85 to 95°]", "Mg": "4 O (2 at 1.99 and 2 at 2.04 Å) [MgO₄ tetrahedron, angles 105 to 117°]", "Ni": "6 O (2 at 2.09 and 4 at 2.13 Å) [NiO₆ octahedron]", "O1": "1 Mg at 2.04 Å, 1 Pb at 2.13 Å and 2 Ni at 2.13 Å", "O2": "1 Mg at 1.99 Å, 1 Ni at 2.09 Å and 2 Pb at 2.20 Å"}, "shortest_distances_of_other_pairs_Å": {"Ni–Ni": 3.07, "Pb–Ni": 3.1, "Pb–Pb": 3.21, "Pb–Mg": 3.57, "Mg–Ni": 3.64, "Mg–Mg": 3.69}, "lowest_mixture_of_other_formulas": [{"formula": "PbMgO3", "space_group": "R3c", "share_of_atoms": 0.536, "formation_energy_eV_per_atom": -1.88, "structure_is_from": "Alexandria"}, {"formula": "MgNi3O4", "space_group": "Pm-3m", "share_of_atoms": 0.286, "formation_energy_eV_per_atom": -1.7, "structure_is_from": "our own calculations"}, {"formula": "PbNiO3", "space_group": "R3c", "share_of_atoms": 0.179, "formation_energy_eV_per_atom": -1.15, "structure_is_from": "the Materials Project"}], "energy_above_that_mixture_meV_per_atom": 40}, "notes_on_the_results": {"notes": ["Through its 6 O, Pb shares edges with 2 Pb and 4 Ni, and corners with 6 Mg. Through its 4 O, Mg shares corners with 6 Pb and 6 Ni. Through its 6 O, Ni shares edges with 4 Pb and 2 Ni, and corners with 6 Mg.", "The relaxed crystal is itself among the listed phases, one from Alexandria.", "Occupations of the d shells' natural orbitals, out of 1 for each spin, with U = 2.4 eV on Ni: Ni, majority 1.00 × 5 and minority 1.00, 0.99 × 2, 0.14 × 2."]}, "run_times": {"relaxation_and_ground_state": ["The learned potential PET-OMat, first guess at the structure, which DFT may not use (14 atoms): 8 s on 4 vCPUs (Intel Xeon).", "r²SCAN+U single point, 4 runs (14 atoms): from 6 s (5×5×5 k-mesh, light settings) to 9 s (4×4×4 k-mesh, spin-polarised) on 4 vCPUs (AMD EPYC), summing to 31 s.", "r²SCAN+U single point, 10 runs (spin-polarised): from 4 s (14 atoms, 5×5×5 k-mesh, light settings) to 27 s (56 atoms, 32 k-points, light settings) on 16 vCPUs, summing to 2.2 min.", "r²SCAN+U relaxation (14 atoms, 5×5×5 k-mesh, spin-polarised, 6 steps): 8 s on 16 vCPUs (AMD EPYC).", "r²SCAN+U single point with band energies, 3 runs (28 atoms, spin-polarised): from 7 s (24 k-points, bands at 12 k-points) to 44 s (108 k-points, bands at 66 k-points) on 16 vCPUs, summing to 79 s.", "r²SCAN+U+SOC single point with band energies (28 atoms, 24 k-points, bands at 12 k-points): 43 s on 16 vCPUs (Intel Xeon).", "Together these used 73 vCPU-minutes."]}}